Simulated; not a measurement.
{"series": "Al(CH3)2Cl* → Al(CH3)Cl* + CH3* on CoAl(110)", "what_changes": "the layer that covers the face", "about": "These values are gathered from the members' own records, and the series may have further members that aren't given here. A pair of members is compared in the methods that have both. The methods disagree on it if two put it in opposite orders, each by more than any stated margin, and it's otherwise too close to tell if one is within that margin. Signs are counted likewise. A percentage is null where the mean size is within the margin. Agreement between methods doesn't show that they're right.", "quantities": [{"quantity": "the top above the free molecule, in eV", "methods_and_checks": ["Plane-wave PAW DFT. rev-vdW-DF2 made the structures and vibrations, from starts that learned potentials proposed, and r²SCAN+rVV10, optB88-vdW and RPBE are single points on those structures. optB88-vdW is close kin to rev-vdW-DF2, so their agreement shows little. RPBE has no dispersion, so it binds large fragments too weakly, to the slab and to each other. A star marks what is adsorbed. Energies are electronic, with no zero-point energy unless they say so. PET-MAD ran with D3 dispersion. A covered cell keeps its whole layer, and no barrier to getting through that is counted. Against 15 barriers of small molecules on Ru, Rh, Ir and NiAl, derived from measurements (three are those of functionals that match molecular beams, one of them RPBE), the mean absolute error was 0.41 eV (46% of the mean size) in rev-vdW-DF2, 0.50 (55%) in r²SCAN+rVV10, 0.35 (39%) in optB88-vdW and 0.16 (18%) in RPBE. On average rev-vdW-DF2 put the 7 from the gas 0.56 eV (77%) too low, the 5 splittings on the surface 0.29 eV (31%) too low and the 3 recombinations 0.28 eV (22%) too high. In rev-vdW-DF2, 29 differences between them of over 0.2 eV (0.87 on average) were 58% off, and 86% had the right sign. So rev-vdW-DF2 missed our pass mark (0.2 eV and 25%, with differences under 50% off and 85% right in sign). RPBE met it. Trends between faces are barely tested. No measured case had a halogen, a precursor or a large ligand, or was on Mo or a silicide. That check is of clean faces. Among spectators only two values were checked, water's binding among O on Ru and CO's barrier to burning among O on Rh (with 0.44 of a layer, against the measured 0.5), and the mean absolute error was 0.18 eV (20% of the mean size) in rev-vdW-DF2, 0.33 (37%) in r²SCAN+rVV10, 0.18 (21%) in optB88-vdW and 0.27 (30%) in RPBE. These are too few for a pass."], "members": [{"member": "none", "r²SCAN+rVV10": -1.63, "optB88-vdW": -1.28, "RPBE": -0.2}, {"member": "(EtCp)*, 3 in the cell, or 1.9 a nm² (EtCp is ethylcyclopentadienyl, C7H9)", "note": "Its own record lists doubts.", "rev-vdW-DF2": -1.24, "r²SCAN+rVV10": -1.54, "optB88-vdW": -1.22, "RPBE": 0.38}, {"member": "CH2CHCH2*, 3 in the cell, or 3.3 a nm²", "note": "Its own record lists doubts.", "rev-vdW-DF2": -0.83, "r²SCAN+rVV10": -1.2, "optB88-vdW": -0.76, "RPBE": 0.9}, {"member": "PF3*, 3 in the cell, or 3.3 a nm²", "note": "Its own record lists doubts.", "r²SCAN+rVV10": -1.45, "RPBE": 0.64}, {"member": "CH3*, 6 in the cell, or 6.6 a nm²", "note": "Its own record lists doubts.", "rev-vdW-DF2": 0.44, "r²SCAN+rVV10": 0.09, "optB88-vdW": 0.5, "RPBE": 2.24}, {"member": "CO*, 6 in the cell, or 6.6 a nm²", "note": "Its own record lists doubts. ", "rev-vdW-DF2": -0.76, "r²SCAN+rVV10": -1.11, "optB88-vdW": -0.76, "RPBE": 1.07}, {"member": "Cl*, 6 in the cell, or 6.6 a nm²", "note": "Its own record lists doubts. ", "rev-vdW-DF2": -0.02, "r²SCAN+rVV10": -0.13, "optB88-vdW": -0.05, "RPBE": 1.59}, {"member": "Al*, 13 in the cell, or 14.3 a nm²", "note": "Its own record lists doubts.", "rev-vdW-DF2": -1.56, "r²SCAN+rVV10": -1.64, "optB88-vdW": -1.62, "RPBE": -0.91}, {"member": "Co*, 16 in the cell, or 17.6 a nm²", "note": "On the lowest proposed path DFT found no saddle, and its start relaxed straight to the products. Its own record lists doubts.", "rev-vdW-DF2": -1.98, "optB88-vdW": -1.85, "RPBE": -0.46}]}]}